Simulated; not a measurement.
{"formula": "PuH2Br", "space_group": "R-3m", "property": "magnetic ground state among collinear orders", "method": {"name": "r²SCAN+rVV10", "program": "dft", "known_error": "On compounds of Ce, Yb and the actinides in our tests, it told rightly whether a magnet has a net moment or is an antiferromagnet in 29 of 41, and gave moments to 30 of 43 that have no magnetic order."}, "notes": ["The moments are spins alone, and a site's is that within a sphere whose radius is about 0.4 of its atom's shortest bond.", "The values with spin–orbit coupling rest on a further run, with no atom moved and the spins started along c. All the others leave it out. A small change in an actinide's spin doesn't show that the coupling matters little.", "A partly filled 5f shell has several states in r²SCAN, and a calculation can end in one that is up to 0.1 eV per atom above the lowest, with another gap and another ranking of the magnetic orders.", "The moments on plutonium are the spins alone, without the orbital moment, which opposes the spin and is usually as large or larger. The real moments on plutonium, and their order, may be quite different, or they may vanish. With five 5f electrons plutonium's real moment is about 1 μB at most, and with six it is zero, so a larger spin here doesn't mean a larger real moment.", "r²SCAN puts the filled 5f levels of plutonium too high and the empty ones too low, so the real gap may be much wider than r²SCAN's.", "With spin–orbit coupling a gap in r²SCAN+rVV10 is usually too narrow, so it needn't be nearer the real one than the gap without."], "caution": "Some of these results are doubtful; see the notes after them.", "structure": {"cell": {"a": 3.842, "c": 31.096}, "sites": [["Pu", "6c", 0, 0, 0.1141], ["H", "6c", 0, 0, 0.1877], ["H", "6c", 0, 0, 0.4544], ["Br", "6c", 0, 0, 0.283]], "relaxed_in": "r²SCAN+rVV10", "starting_structure": "a calculated one, made by putting other elements into a structure from the Materials Project or the Crystallography Open Database and relaxing it with the learned potential PET-OMat"}, "values": {"magnetic_order": "antiferromagnetic", "kind_of_order_is_decided_in_this_method": true, "net_moment_μB_per_formula_unit": 0.0, "site_moments_μB": {"Pu": [4.24, -4.24]}, "with_spin_orbit": {"sizes_of_spin_moments_μB": {"Pu": 4.05}}, "without_it_on_the_same_k_points": {"sizes_of_spin_moments_μB": {"Pu": 4.24}}, "list_of_orders_from_another_structure_or_filling": [{"order": "the ground state's order (spins opposed in 2/3 of the Pu–Pu pairs at 3.83 Å, 2/3 at 3.95 Å and none at 7.12 Å)", "energy_meV_per_magnetic_atom": -203}, {"order": "spins opposed in 2/3 of the Pu–Pu pairs at 3.83 Å, 2/3 at 3.95 Å and all at 7.12 Å", "energy_meV_per_magnetic_atom": -203}, {"order": "spins opposed in none of the Pu–Pu pairs at 3.83 Å, all at 3.95 Å and none at 7.12 Å", "energy_meV_per_magnetic_atom": -203}, {"order": "spins opposed in none of the Pu–Pu pairs at 3.83 Å, all at 3.95 Å and all at 7.12 Å", "energy_meV_per_magnetic_atom": -203}, {"order": "parallel spins", "energy_meV_per_magnetic_atom": 0}]}, "ground_state": {"method": "r²SCAN+rVV10", "program": "dft", "energy_above_hull_meV_per_atom": 0}, "notes_on_the_results": {"notes": ["By their coarse meshes of k-points, the list's energies can be several meV off.", "Spins are opposed in 2/3 of the Pu–Pu pairs at 3.84 Å and in 2/3 at 3.95 Å. The spins form alternating (110) layers, 1.9 Å apart.", "This is the lowest state found from 13 collinear starts. The list's distances and energies, per Pu, are from rougher runs with fewer k-points, on the structure to which parallel spins first relaxed. With the two compared states relaxed and with the full k-points, this state lies 19.6 meV per Pu below parallel spins. The list leaves out further states, from −199 up. In the list, the state at 0 is a metal.", "Parallel spins gain 186 meV per Pu in another structure, to which an opposed order led, and the comparison allows for that. Much of that gain may come from another filling of the f orbitals, and not from the atoms' moves.", "In its magnetic order, a distortion shifts atoms by up to 0.01 Å, which is averaged out in the structure that is given.", "The list is from before parallel spins gained 186 meV per Pu, so its differences hold much of that gain, and aren't couplings of the spins.", "A run with spin–orbit coupling can settle in several states, so it was started both afresh and from the saved density of a run without the coupling. The start from the density gives the values with the coupling, since it ended 79 meV per Pu atom below the fresh start, which had a gap of 0.38 eV. These starts can't rule out a still lower state. Each run that read the density was on the DFT code, and its time includes a repeat of the run that saved it."]}}